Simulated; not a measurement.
{"formula": "Rb3Pa2Se5Cl2", "space_group": "I4/mmm", "property": "band gap", "method": {"name": "HSE06, without phonons or spin–orbit coupling", "program": "dft", "known_error": "In our tests HSE06 left no gap in two magnets that are measured to have one of about 1 eV or more."}, "notes": ["The calculation keeps the crystal's symmetry, so it could miss a gap that needs orbitals or charges to order, or atoms to pair.", "The remaining notes are on the crystal's structure and ground state.", "Few compounds of Pa have been made, so a missing competing phase is likelier than usual.", "A partly filled 5f shell has several states in r²SCAN, and a calculation can end in one that is up to 0.1 eV per atom above the lowest, with another gap and another ranking of the magnetic orders.", "r²SCAN puts the filled 5f levels of protactinium too high and the empty ones too low, which can close a gap.", "r²SCAN+rVV10 can give a metal moments that are too large, or that the real one lacks, and can choose the wrong order."], "caution": "Some of these results are doubtful; see the notes after them.", "structure": {"cell": {"a": 5.52, "c": 27.386}, "sites": [["Rb", "2a", 0, 0, 0], ["Rb", "4e", 0, 0, 0.182], ["Pa", "4e", 0, 0, 0.4], ["Se", "2b", 0, 0, 0.5], ["Se", "8g", 0, 0.5, 0.1017], ["Cl", "4e", 0, 0, 0.3004]], "relaxed_in": "r²SCAN+rVV10", "starting_structure": "a calculated one from the Alexandria database"}, "values": {"band_gap_eV": 0.0, "sizes_of_the_largest_moments_within_atomic_spheres_μB": {"Pa": 0.51}}, "ground_state": {"method": "r²SCAN+rVV10", "program": "dft", "energy_above_hull_meV_per_atom": 85, "band_gap_eV": 0.0, "band_gap_with_spin_orbit_eV": 0.0, "magnetic_order": "antiferromagnetic", "kind_of_order_is_decided_in_this_method": false}, "notes_on_the_results": {"notes": ["HSE06's state is the lower of two that were found with the d or f orbitals filled differently, by 1 meV per atom.", "The remaining notes are on the crystal's structure and ground state.", "The ground state's moments on protactinium are the spins alone, without the orbital moments that spin–orbit coupling brings. The real moments on protactinium, and their order, may be quite different, or they may vanish.", "The magnetic order is undecided, since the lowest states are too close to rank with confidence.", "Spin–orbit coupling takes the ground state's density of states at the Fermi level from 0.40 to 0.50 per eV per atom."]}, "run_times": {"this_property": ["HSE06 single point with band energies (12 atoms, 49 k-points, bands at 5 k-points, spin-polarised): 6.2 min on 16 vCPUs (Intel Xeon).", "HSE06 single point with band energies (12 atoms, 49 k-points, bands at 5 k-points, spin-polarised): 46 min on 32 vCPUs (Intel Xeon).", "PBEsol+U single point, 5 runs (12 atoms, 9 k-points, spin-polarised): 16 to 37 s each on 4 vCPUs, summing to 1.9 min.", "PBEsol+U search for the lowest filling of the orbitals (12 atoms, 9 k-points, spin-polarised, light settings): 2.7 min on 4 vCPUs (AMD EPYC).", "Together these used 26 vCPU-hours."]}}